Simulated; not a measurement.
{"material": "amorphous Si₀.₉Al₀.₁O₁.₉₅ on GaSb", "family": "amorphous insulators on silicon, germanium and other cubic channels", "design": {"channel": "GaSb", "host": "Si", "guest": "Al", "share": 0.1, "nitrogen": 0}, "what": "one periodic stack of amorphous Si₀.₉Al₀.₁O₁.₉₅ and GaSb(001), with two interfaces", "formula": "Al6Ga48O129Sb40Si54", "method": "A stack is periodic, with two abrupt interfaces on GaSb(001), and has no native oxide, interlayer, hydrogen or fixed charge. Both of the channel's faces end in Ga. The insulator has just enough extra anions to take the electrons of the faces' cut bonds. The insulator was melted and quenched between the faces by the learned potential PET-MAD, with every mass set to 25 u, under restraints that keep the channel whole, its back bonds free of anions, the anions apart and the film unpolarised. Then r²SCAN relaxed it for up to about eight steps at one k-point, with the channel's inner planes held, and lined up the two sides by the potentials at their atoms. The insulator's edges are medians over 6 cells of the glass alone, which PET-MAD quenched and r²SCAN relaxed. They are from PBE0 with 1/ε∞ of exact exchange, in one snapshot of PET-MAD's zero-point and 300 K vibrations. The channel's edges are HSE06's at r²SCAN's lattice, with the valence edge raised as spin–orbit coupling raises r²SCAN's. The code is our DFT code, but for the channel's lattice and spin–orbit shift and the glass's ε∞, which are VASP's.", "check_against_measurements": {"summary": "This method failed its check, against internal photoemission from one group on 12 channels and photoemission from seven groups on silicon. Between channels, a change in the insulator's conduction edge over the channel's valence edge was 0.68 eV off (root mean square), where 0.5 was allowed and predicting no change gives 0.70. A change of insulator was 0.69 eV off for electrons, against 0.64, and 0.87 for holes, against 0.92. Without silica, both were about twice as far off as predicting no change. Against internal photoemission, the conduction edges of insulators other than silica lay 0.5 eV too low on silicon, on average, and 0.5 eV too high on germanium. Barriers for holes were 0.7 eV too high on average, and Al₂O₃'s and HfO₂'s on silicon 0.9 to 2.3 eV too high. Nine of the alloy channels weren't compared, SiGe among them. The channel's gap, which the barrier for electrons subtracts, is unchecked, as are the density, the permittivity and the bonds.", "properties": {}}, "caveats": ["The potential feels no long-range field, and it sets where the ions near the interface end up, and so the interface's dipole. Melting eight pairs again in r²SCAN moved their mean barriers by up to 0.7 eV, and the standard errors leave that out.", "A stack has a gap if r²SCAN gives it over 0.3 eV at its one k-point. The others are averaged in, and the mean is unsound if they are the majority.", "By our own rule, a cell is partly crystallised if its cations' strongest Bragg peak is over half a perfect crystal's. Glassy ones have 0.15 to 0.4 of it, and some lie between.", "The hybrid's gaps of these glasses can miss those of real films by about 2 eV either way. Silica's is 9.9 eV against a measured 8.9 (Afanas'ev and Stesmans, 2000)."], "this_stack": {"electron_barrier_ev": 4.041, "hole_barrier_ev": 4.765, "r2scan_gap_at_one_k_point_ev": 0.88}, "mean_of_all_stacks": {"electron_barrier_ev": 4.138, "hole_barrier_ev": 4.665, "percent_with_a_gap": 60.0}, "partly_crystallised": false, "strongest_bragg_peak_of_the_cations": 0.176, "mean_atom_of_the_channel_faces": {"bonds_to_insulator_anions": 1.875, "bonds_to_insulator_cations": 0.125, "bonds_along_the_face": 0.0, "share_with_under_four_bonds": 0.25}, "largest_force_left_ev_angstrom": 0.104, "quench_ps": 13.8, "structure_from_learned_potential": {"lattice_angstrom": [[12.272, 0.0, 0.0], [0.0, 12.272, 0.0], [0.0, 0.0, 33.783]], "sites_fractional": [["Ga", 0.0779, 0.0366, 0.4733], ["Ga", 0.2597, 0.2348, 0.4556], ["Ga", 0.9741, 0.4616, 0.4606], ["Ga", 0.3096, 0.7779, 0.4569], ["Ga", 0.5288, 0.006, 0.4312], ["Ga", 0.724, 0.1884, 0.4476], ["Ga", 0.5301, 0.526, 0.4534], ["Ga", 0.7492, 0.7145, 0.4635], ["Sb", 0.1223, 0.3631, 0.4143], ["Sb", 0.3746, 0.1279, 0.4025], ["Sb", 0.1398, 0.8865, 0.4172], ["Sb", 0.3769, 0.6213, 0.4091], ["Sb", 0.6406, 0.3746, 0.4122], ["Sb", 0.8819, 0.0999, 0.4067], ["Sb", 0.647, 0.8498, 0.4055], ["Sb", 0.8781, 0.6111, 0.4129], ["Ga", 0.9905, 0.2421, 0.3644], ["Ga", 0.2443, 0.9991, 0.3625], ["Ga", 0.0055, 0.7571, 0.3684], ["Ga", 0.2457, 0.4953, 0.3653], ["Ga", 0.508, 0.2608, 0.3639], ["Ga", 0.7491, 0.997, 0.3605], ["Ga", 0.4989, 0.7464, 0.363], ["Ga", 0.7507, 0.4974, 0.3631], ["Sb", 0.125, 0.125, 0.3179], ["Sb", 0.375, 0.375, 0.3179], ["Sb", 0.125, 0.625, 0.3179], ["Sb", 0.375, 0.875, 0.3179], ["Sb", 0.625, 0.125, 0.3179], ["Sb", 0.875, 0.375, 0.3179], ["Sb", 0.625, 0.625, 0.3179], ["Sb", 0.875, 0.875, 0.3179], ["Ga", 0.0, 0.0, 0.2724], ["Ga", 0.25, 0.25, 0.2724], ["Ga", 0.0, 0.5, 0.2724], ["Ga", 0.25, 0.75, 0.2724], ["Ga", 0.5, 0.0, 0.2724], ["Ga", 0.75, 0.25, 0.2724], ["Ga", 0.5, 0.5, 0.2724], ["Ga", 0.75, 0.75, 0.2724], ["Sb", 0.125, 0.375, 0.227], ["Sb", 0.375, 0.125, 0.227], ["Sb", 0.125, 0.875, 0.227], ["Sb", 0.375, 0.625, 0.227], ["Sb", 0.625, 0.375, 0.227], ["Sb", 0.875, 0.125, 0.227], ["Sb", 0.625, 0.875, 0.227], ["Sb", 0.875, 0.625, 0.227], ["Ga", 0.0, 0.25, 0.1816], ["Ga", 0.25, 0.0, 0.1816], ["Ga", 0.0, 0.75, 0.1816], ["Ga", 0.25, 0.5, 0.1816], ["Ga", 0.5, 0.25, 0.1816], ["Ga", 0.75, 0.0, 0.1816], ["Ga", 0.5, 0.75, 0.1816], ["Ga", 0.75, 0.5, 0.1816], ["Sb", 0.125, 0.125, 0.1362], ["Sb", 0.375, 0.375, 0.1362], ["Sb", 0.125, 0.625, 0.1362], ["Sb", 0.375, 0.875, 0.1362], ["Sb", 0.625, 0.125, 0.1362], ["Sb", 0.875, 0.375, 0.1362], ["Sb", 0.625, 0.625, 0.1362], ["Sb", 0.875, 0.875, 0.1362], ["Ga", 0.9879, 0.0113, 0.0897], ["Ga", 0.2478, 0.2546, 0.0926], ["Ga", 0.9867, 0.5093, 0.0937], ["Ga", 0.2564, 0.7489, 0.0911], ["Ga", 0.5029, 0.0019, 0.0903], ["Ga", 0.7409, 0.2616, 0.091], ["Ga", 0.5078, 0.4988, 0.0887], ["Ga", 0.7477, 0.7527, 0.0897], ["Sb", 0.1242, 0.3943, 0.054], ["Sb", 0.3782, 0.1391, 0.0457], ["Sb", 0.1264, 0.8784, 0.0506], ["Sb", 0.3949, 0.6411, 0.0434], ["Sb", 0.6145, 0.3638, 0.0405], ["Sb", 0.87, 0.1529, 0.044], ["Sb", 0.6471, 0.9043, 0.0448], ["Sb", 0.8528, 0.6043, 0.0439], ["Ga", 0.0373, 0.2535, 0.0046], ["Ga", 0.2131, 0.0431, 0.0112], ["Ga", 0.9786, 0.7543, 0.0186], ["Ga", 0.2494, 0.5175, 0.0099], ["Ga", 0.4154, 0.2914, 0.9899], ["Ga", 0.7532, 0.0474, 0.9887], ["Ga", 0.5538, 0.7558, 0.0033], ["Ga", 0.7512, 0.4571, 0.987], ["Si", 0.642, 0.6718, 0.8338], ["O", 0.9022, 0.8266, 0.9825], ["O", 0.2269, 0.7676, 0.953], ["O", 0.6118, 0.4993, 0.5747], ["O", 0.9468, 0.7924, 0.5707], ["Si", 0.8326, 0.3419, 0.6577], ["Si", 0.535, 0.9985, 0.8305], ["O", 0.0731, 0.7937, 0.6368], ["O", 0.3669, 0.4914, 0.8368], ["O", 0.0321, 0.7292, 0.709], ["Al", 0.2639, 0.1602, 0.5349], ["O", 0.2224, 0.1458, 0.6762], ["O", 0.4339, 0.7819, 0.6223], ["O", 0.1749, 0.5644, 0.9666], ["O", 0.0206, 0.9957, 0.5275], ["Al", 0.4446, 0.7887, 0.797], ["O", 0.8029, 0.9903, 0.5236], ["O", 0.6379, 0.7448, 0.9622], ["Si", 0.7255, 0.5506, 0.5908], ["O", 0.0297, 0.4079, 0.5787], ["O", 0.0767, 0.1767, 0.8425], ["Si", 0.9391, 0.9208, 0.9524], ["O", 0.2031, 0.9989, 0.8267], ["Si", 0.1994, 0.1189, 0.8472], ["O", 0.5505, 0.8153, 0.7569], ["O", 0.8829, 0.8962, 0.9097], ["O", 0.8685, 0.3903, 0.9622], ["O", 0.7342, 0.9015, 0.7398], ["Si", 0.4923, 0.4667, 0.5924], ["O", 0.9543, 0.9214, 0.7295], ["O", 0.1305, 0.8587, 0.7616], ["O", 0.7049, 0.5874, 0.6366], ["O", 0.1002, 0.3342, 0.7771], ["Si", 0.2477, 0.8631, 0.7396], ["Al", 0.2242, 0.3438, 0.9435], ["O", 0.5568, 0.4564, 0.7962], ["O", 0.2872, 0.1957, 0.8273], ["O", 0.6457, 0.7122, 0.6959], ["O", 0.8257, 0.3278, 0.7052], ["O", 0.6422, 0.0499, 0.9533], ["Si", 0.5438, 0.1645, 0.6938], ["O", 0.4423, 0.5217, 0.9129], ["O", 0.7745, 0.5388, 0.708], ["O", 0.954, 0.7461, 0.7801], ["Si", 0.1819, 0.6526, 0.9316], ["Si", 0.9539, 0.0525, 0.7235], ["O", 0.0203, 0.9767, 0.6031], ["Si", 0.3338, 0.5041, 0.884], ["O", 0.94, 0.4166, 0.6482], ["Si", 0.6433, 0.1865, 0.5322], ["O", 0.5001, 0.8764, 0.6849], ["Si", 0.0153, 0.8138, 0.7452], ["O", 0.5155, 0.3537, 0.9575], ["Si", 0.906, 0.0757, 0.522], ["Si", 0.5414, 0.7551, 0.5064], ["O", 0.8279, 0.0779, 0.7119], ["O", 0.3841, 0.1295, 0.5563], ["Si", 0.668, 0.8617, 0.7779], ["O", 0.3446, 0.5025, 0.6805], ["O", 0.5053, 0.7081, 0.549], ["O", 0.5987, 0.1109, 0.4556], ["Si", 0.8106, 0.1708, 0.5933], ["O", 0.5837, 0.0085, 0.8752], ["O", 0.9596, 0.4571, 0.7393], ["Si", 0.9644, 0.7672, 0.827], ["O", 0.048, 0.9774, 0.8736], ["O", 0.9325, 0.4149, 0.5084], ["O", 0.4498, 0.9014, 0.8277], ["Si", 0.311, 0.0546, 0.6887], ["O", 0.5402, 0.2603, 0.5207], ["Si", 0.7605, 0.934, 0.6247], ["Si", 0.1275, 0.7407, 0.6759], ["O", 0.1169, 0.1369, 0.9921], ["O", 0.4478, 0.091, 0.9235], ["O", 0.4286, 0.5779, 0.6033], ["O", 0.9415, 0.2737, 0.8998], ["O", 0.3962, 0.5138, 0.7552], ["O", 0.5163, 0.6803, 0.8186], ["O", 0.5895, 0.1871, 0.6481], ["O", 0.4198, 0.4002, 0.5607], ["Si", 0.6816, 0.4392, 0.8079], ["O", 0.7085, 0.5562, 0.8279], ["Si", 0.8779, 0.7015, 0.5467], ["O", 0.8389, 0.6374, 0.9267], ["Si", 0.437, 0.3436, 0.5183], ["O", 0.6979, 0.2184, 0.5746], ["O", 0.4215, 0.122, 0.6971], ["O", 0.2344, 0.109, 0.8933], ["O", 0.3946, 0.9071, 0.5437], ["O", 0.3017, 0.3929, 0.9849], ["O", 0.9598, 0.5965, 0.545], ["Si", 0.7211, 0.0034, 0.709], ["Si", 0.6719, 0.5862, 0.6834], ["Si", 0.4143, 0.2238, 0.8205], ["O", 0.611, 0.6543, 0.4824], ["O", 0.1563, 0.1251, 0.5657], ["O", 0.2796, 0.9892, 0.729], ["Si", 0.4354, 0.5488, 0.7109], ["O", 0.6192, 0.0826, 0.7192], ["O", 0.7658, 0.6613, 0.5686], ["O", 0.3313, 0.8007, 0.7677], ["Si", 0.6894, 0.9423, 0.5411], ["O", 0.8649, 0.8597, 0.636], ["O", 0.2582, 0.6124, 0.8948], ["Si", 0.1956, 0.8882, 0.9368], ["Si", 0.0989, 0.1905, 0.6738], ["O", 0.4837, 0.1131, 0.8133], ["O", 0.4526, 0.798, 0.4751], ["O", 0.1622, 0.4305, 0.6416], ["O", 0.9018, 0.1615, 0.5582], ["O", 0.6144, 0.4124, 0.8926], ["Si", 0.9623, 0.3781, 0.9287], ["O", 0.7646, 0.4191, 0.7721], ["O", 0.5536, 0.2974, 0.703], ["O", 0.438, 0.6816, 0.7108], ["Si", 0.603, 0.2989, 0.8695], ["Si", 0.2128, 0.5071, 0.6762], ["Si", 0.9421, 0.2015, 0.8602], ["Si", 0.2813, 0.8396, 0.5435], ["O", 0.9322, 0.6659, 0.8555], ["O", 0.8207, 0.4618, 0.5781], ["O", 0.0229, 0.0872, 0.6845], ["O", 0.0734, 0.9202, 0.9499], ["O", 0.6995, 0.8872, 0.5846], ["O", 0.6519, 0.696, 0.8803], ["O", 0.7073, 0.3779, 0.6472], ["O", 0.0569, 0.6801, 0.918], ["Al", 0.0204, 0.2269, 0.7914], ["O", 0.6332, 0.8523, 0.5124], ["O", 0.3197, 0.2805, 0.5063], ["O", 0.0928, 0.7965, 0.8367], ["O", 0.9078, 0.2608, 0.8206], ["Si", 0.9353, 0.468, 0.5529], ["Si", 0.0515, 0.3751, 0.6249], ["O", 0.3305, 0.9673, 0.6531], ["O", 0.5037, 0.387, 0.63], ["Si", 0.59, 0.3206, 0.6562], ["O", 0.2727, 0.9919, 0.9556], ["O", 0.8932, 0.8792, 0.8345], ["Si", 0.0745, 0.3904, 0.7354], ["O", 0.7958, 0.0505, 0.609], ["O", 0.7428, 0.1991, 0.5016], ["O", 0.9777, 0.4877, 0.9026], ["Si", 0.9175, 0.9623, 0.8703], ["Si", 0.3192, 0.1027, 0.9293], ["O", 0.6452, 0.5309, 0.9511], ["O", 0.2986, 0.7249, 0.5673], ["O", 0.6978, 0.9497, 0.6658], ["O", 0.1894, 0.9113, 0.5653], ["O", 0.9513, 0.1228, 0.4803], ["O", 0.1637, 0.4762, 0.7192], ["Al", 0.4601, 0.0184, 0.5657], ["O", 0.4046, 0.3187, 0.7877], ["O", 0.5596, 0.5191, 0.695], ["O", 0.475, 0.2796, 0.8585], ["Al", 0.6978, 0.6622, 0.9266], ["O", 0.6402, 0.9691, 0.8031], ["O", 0.1763, 0.6265, 0.6624], ["O", 0.5063, 0.9803, 0.612], ["Si", 0.1449, 0.9061, 0.8538], ["O", 0.8892, 0.0354, 0.9661], ["O", 0.0715, 0.2894, 0.7041], ["O", 0.1991, 0.1225, 0.4872], ["O", 0.2255, 0.8796, 0.8906], ["O", 0.7085, 0.7622, 0.8052], ["Si", 0.1021, 0.0079, 0.5677], ["O", 0.844, 0.7458, 0.5033], ["O", 0.9976, 0.1162, 0.7617], ["O", 0.0725, 0.2451, 0.6308], ["Si", 0.9788, 0.8526, 0.6121], ["Si", 0.5467, 0.4555, 0.9299], ["O", 0.6352, 0.2003, 0.8989], ["O", 0.2324, 0.8084, 0.5006], ["Si", 0.4174, 0.6995, 0.5857], ["Si", 0.5806, 0.0863, 0.9136], ["O", 0.2267, 0.807, 0.6962], ["O", 0.2647, 0.3999, 0.8993], ["O", 0.8771, 0.0875, 0.8674], ["Si", 0.427, 0.4485, 0.7954], ["O", 0.4543, 0.4368, 0.4859], ["O", 0.303, 0.2178, 0.9522], ["Si", 0.4429, 0.9025, 0.642], ["O", 0.6017, 0.051, 0.5412], ["O", 0.0769, 0.3389, 0.9526], ["Si", 0.5337, 0.7709, 0.71], ["Si", 0.9468, 0.6189, 0.9008], ["O", 0.8523, 0.2366, 0.6308], ["Si", 0.8312, 0.4385, 0.7322], ["O", 0.6835, 0.3235, 0.8328]]}, "structure_after_r2scan": {"lattice_angstrom": [[12.272, 0.0, 0.0], [0.0, 12.272, 0.0], [0.0, 0.0, 33.783]], "sites_fractional": [["Ga", 0.0805, 0.0247, 0.4734], ["Ga", 0.2587, 0.225, 0.4549], ["Ga", 0.9731, 0.4543, 0.459], ["Ga", 0.3095, 0.7714, 0.4551], ["Ga", 0.5298, 0.0054, 0.4318], ["Ga", 0.733, 0.1824, 0.4468], ["Ga", 0.5334, 0.5169, 0.4528], ["Ga", 0.749, 0.7083, 0.4617], ["Sb", 0.1229, 0.3564, 0.4145], ["Sb", 0.3764, 0.1247, 0.4019], ["Sb", 0.1445, 0.8823, 0.4162], ["Sb", 0.3793, 0.6133, 0.4091], ["Sb", 0.6485, 0.372, 0.4122], ["Sb", 0.8863, 0.0912, 0.4053], ["Sb", 0.6463, 0.8484, 0.4063], ["Sb", 0.881, 0.6079, 0.4123], ["Ga", 0.9889, 0.2392, 0.364], ["Ga", 0.2442, 0.9984, 0.3616], ["Ga", 0.0066, 0.7567, 0.368], ["Ga", 0.2442, 0.4929, 0.3651], ["Ga", 0.5103, 0.2615, 0.3643], ["Ga", 0.7478, 0.996, 0.3602], ["Ga", 0.4975, 0.7443, 0.3633], ["Ga", 0.7519, 0.4977, 0.3624], ["Sb", 0.125, 0.125, 0.3179], ["Sb", 0.375, 0.375, 0.3179], ["Sb", 0.125, 0.625, 0.3179], ["Sb", 0.375, 0.875, 0.3179], ["Sb", 0.625, 0.125, 0.3179], ["Sb", 0.875, 0.375, 0.3179], ["Sb", 0.625, 0.625, 0.3179], ["Sb", 0.875, 0.875, 0.3179], ["Ga", 0.0, 0.0, 0.2724], ["Ga", 0.25, 0.25, 0.2724], ["Ga", 0.0, 0.5, 0.2724], ["Ga", 0.25, 0.75, 0.2724], ["Ga", 0.5, 0.0, 0.2724], ["Ga", 0.75, 0.25, 0.2724], ["Ga", 0.5, 0.5, 0.2724], ["Ga", 0.75, 0.75, 0.2724], ["Sb", 0.125, 0.375, 0.227], ["Sb", 0.375, 0.125, 0.227], ["Sb", 0.125, 0.875, 0.227], ["Sb", 0.375, 0.625, 0.227], ["Sb", 0.625, 0.375, 0.227], ["Sb", 0.875, 0.125, 0.227], ["Sb", 0.625, 0.875, 0.227], ["Sb", 0.875, 0.625, 0.227], ["Ga", 0.0, 0.25, 0.1816], ["Ga", 0.25, 0.0, 0.1816], ["Ga", 0.0, 0.75, 0.1816], ["Ga", 0.25, 0.5, 0.1816], ["Ga", 0.5, 0.25, 0.1816], ["Ga", 0.75, 0.0, 0.1816], ["Ga", 0.5, 0.75, 0.1816], ["Ga", 0.75, 0.5, 0.1816], ["Sb", 0.125, 0.125, 0.1362], ["Sb", 0.375, 0.375, 0.1362], ["Sb", 0.125, 0.625, 0.1362], ["Sb", 0.375, 0.875, 0.1362], ["Sb", 0.625, 0.125, 0.1362], ["Sb", 0.875, 0.375, 0.1362], ["Sb", 0.625, 0.625, 0.1362], ["Sb", 0.875, 0.875, 0.1362], ["Ga", 0.9872, 0.0099, 0.0894], ["Ga", 0.2492, 0.2528, 0.0922], ["Ga", 0.9882, 0.5058, 0.0933], ["Ga", 0.2579, 0.7467, 0.0908], ["Ga", 0.5039, 0.0007, 0.09], ["Ga", 0.7445, 0.2588, 0.0906], ["Ga", 0.5083, 0.4971, 0.088], ["Ga", 0.7499, 0.7493, 0.0895], ["Sb", 0.1214, 0.3872, 0.0525], ["Sb", 0.3731, 0.1314, 0.044], ["Sb", 0.1222, 0.8717, 0.05], ["Sb", 0.3909, 0.6342, 0.0414], ["Sb", 0.611, 0.3555, 0.0407], ["Sb", 0.8665, 0.1457, 0.0418], ["Sb", 0.644, 0.8963, 0.0438], ["Sb", 0.8486, 0.5948, 0.0432], ["Ga", 0.0341, 0.244, 0.0042], ["Ga", 0.2069, 0.0332, 0.01], ["Ga", 0.9783, 0.742, 0.0187], ["Ga", 0.2465, 0.5079, 0.0074], ["Ga", 0.4048, 0.2772, 0.9873], ["Ga", 0.7452, 0.0302, 0.9889], ["Ga", 0.5509, 0.746, 0.0026], ["Ga", 0.7447, 0.4489, 0.9864], ["Si", 0.6298, 0.6581, 0.8334], ["O", 0.9021, 0.8006, 0.9795], ["O", 0.219, 0.7537, 0.9501], ["O", 0.6097, 0.4866, 0.5729], ["O", 0.9437, 0.7829, 0.5692], ["Si", 0.8268, 0.3255, 0.6577], ["Si", 0.5219, 0.9824, 0.8297], ["O", 0.069, 0.7769, 0.6347], ["O", 0.3641, 0.4769, 0.8346], ["O", 0.021, 0.7178, 0.7069], ["Al", 0.2664, 0.1489, 0.5342], ["O", 0.2101, 0.1268, 0.6751], ["O", 0.4255, 0.7698, 0.6198], ["O", 0.172, 0.5494, 0.9632], ["O", 0.0235, 0.9822, 0.5278], ["Al", 0.4319, 0.772, 0.7958], ["O", 0.8057, 0.9759, 0.5235], ["O", 0.6361, 0.7325, 0.9618], ["Si", 0.7226, 0.5379, 0.5898], ["O", 0.0241, 0.3923, 0.5773], ["O", 0.0658, 0.1625, 0.8418], ["Si", 0.9328, 0.9015, 0.9517], ["O", 0.1919, 0.9867, 0.8245], ["Si", 0.1895, 0.1062, 0.8454], ["O", 0.538, 0.7989, 0.7555], ["O", 0.8742, 0.8816, 0.909], ["O", 0.859, 0.3798, 0.9607], ["O", 0.7207, 0.8866, 0.7387], ["Si", 0.4902, 0.4546, 0.5905], ["O", 0.94, 0.9082, 0.7288], ["O", 0.1196, 0.8482, 0.7587], ["O", 0.6983, 0.5721, 0.6357], ["O", 0.087, 0.3192, 0.7761], ["Si", 0.2383, 0.8474, 0.7378], ["Al", 0.2159, 0.3341, 0.9415], ["O", 0.5516, 0.4437, 0.7897], ["O", 0.2748, 0.1849, 0.8247], ["O", 0.6364, 0.6978, 0.6947], ["O", 0.8184, 0.3149, 0.7052], ["O", 0.6379, 0.0356, 0.9513], ["Si", 0.5337, 0.1505, 0.6912], ["O", 0.4367, 0.5071, 0.9107], ["O", 0.7656, 0.5254, 0.7075], ["O", 0.9444, 0.7329, 0.7783], ["Si", 0.1761, 0.6388, 0.9285], ["Si", 0.9404, 0.0392, 0.7229], ["O", 0.0214, 0.9641, 0.6031], ["Si", 0.3285, 0.4906, 0.8817], ["O", 0.9333, 0.3998, 0.6468], ["Si", 0.6456, 0.1754, 0.5314], ["O", 0.4919, 0.8614, 0.6833], ["Si", 0.0041, 0.8014, 0.7433], ["O", 0.5083, 0.3421, 0.9572], ["Si", 0.9084, 0.0626, 0.5225], ["Si", 0.543, 0.7449, 0.5052], ["O", 0.8144, 0.0649, 0.7115], ["O", 0.3872, 0.1205, 0.5556], ["Si", 0.6547, 0.8466, 0.7768], ["O", 0.3373, 0.4879, 0.6778], ["O", 0.5107, 0.6992, 0.5484], ["O", 0.5985, 0.121, 0.4493], ["Si", 0.8088, 0.1562, 0.5933], ["O", 0.5707, 0.9888, 0.8745], ["O", 0.9542, 0.4464, 0.7363], ["Si", 0.9554, 0.7528, 0.8252], ["O", 0.0379, 0.9629, 0.8717], ["O", 0.9282, 0.4071, 0.5066], ["O", 0.4364, 0.8856, 0.8259], ["Si", 0.3028, 0.0395, 0.687], ["O", 0.5436, 0.2496, 0.5192], ["Si", 0.7562, 0.9185, 0.6234], ["Si", 0.1187, 0.7247, 0.6745], ["O", 0.1126, 0.1278, 0.9902], ["O", 0.4408, 0.0784, 0.9231], ["O", 0.4261, 0.5662, 0.6006], ["O", 0.9307, 0.2577, 0.8997], ["O", 0.3856, 0.4985, 0.7528], ["O", 0.5044, 0.6652, 0.8177], ["O", 0.5795, 0.1735, 0.6456], ["O", 0.4194, 0.3866, 0.5589], ["Si", 0.6726, 0.4259, 0.806], ["O", 0.6937, 0.541, 0.8282], ["Si", 0.8758, 0.6894, 0.5461], ["O", 0.8313, 0.6228, 0.9237], ["Si", 0.4391, 0.3316, 0.5164], ["O", 0.6985, 0.2079, 0.574], ["O", 0.41, 0.1125, 0.6945], ["O", 0.2289, 0.0944, 0.8909], ["O", 0.3952, 0.8985, 0.5425], ["O", 0.2943, 0.3808, 0.9829], ["O", 0.9583, 0.5848, 0.5453], ["Si", 0.7097, 0.9876, 0.7075], ["Si", 0.6638, 0.5719, 0.6823], ["Si", 0.4033, 0.2104, 0.8196], ["O", 0.6122, 0.6448, 0.4811], ["O", 0.1603, 0.111, 0.5655], ["O", 0.276, 0.9718, 0.7272], ["Si", 0.4268, 0.534, 0.7088], ["O", 0.6058, 0.0651, 0.7162], ["O", 0.7646, 0.6495, 0.5688], ["O", 0.3183, 0.7823, 0.7665], ["Si", 0.6904, 0.9301, 0.5402], ["O", 0.8629, 0.8481, 0.6349], ["O", 0.2538, 0.6, 0.8916], ["Si", 0.1883, 0.8751, 0.9348], ["Si", 0.0877, 0.1739, 0.6727], ["O", 0.4704, 0.0978, 0.8136], ["O", 0.4511, 0.7851, 0.475], ["O", 0.1558, 0.4126, 0.6402], ["O", 0.9027, 0.147, 0.5592], ["O", 0.6078, 0.3941, 0.892], ["Si", 0.9531, 0.3648, 0.9275], ["O", 0.7651, 0.4104, 0.773], ["O", 0.5481, 0.2824, 0.7012], ["O", 0.4281, 0.6667, 0.7085], ["Si", 0.5922, 0.2832, 0.8678], ["Si", 0.2054, 0.4894, 0.6748], ["Si", 0.931, 0.1863, 0.8601], ["Si", 0.2821, 0.8312, 0.5414], ["O", 0.9245, 0.6499, 0.8529], ["O", 0.8172, 0.4492, 0.5768], ["O", 0.0097, 0.0724, 0.6838], ["O", 0.0665, 0.9079, 0.9477], ["O", 0.6961, 0.8712, 0.5832], ["O", 0.6409, 0.6848, 0.8795], ["O", 0.7025, 0.3618, 0.6462], ["O", 0.0507, 0.6631, 0.9146], ["Al", 0.0073, 0.2127, 0.7911], ["O", 0.6338, 0.8435, 0.5102], ["O", 0.322, 0.2685, 0.5049], ["O", 0.0838, 0.7838, 0.8342], ["O", 0.8958, 0.2459, 0.8206], ["Si", 0.9316, 0.456, 0.5515], ["Si", 0.0445, 0.3584, 0.6234], ["O", 0.3239, 0.9538, 0.651], ["O", 0.5002, 0.3768, 0.6287], ["Si", 0.5843, 0.3065, 0.6545], ["O", 0.2654, 0.9789, 0.9534], ["O", 0.883, 0.8636, 0.8336], ["Si", 0.0662, 0.3745, 0.734], ["O", 0.7892, 0.0349, 0.607], ["O", 0.7462, 0.1821, 0.5013], ["O", 0.9682, 0.4716, 0.8999], ["Si", 0.9074, 0.9467, 0.8695], ["Si", 0.3116, 0.0898, 0.9276], ["O", 0.638, 0.5184, 0.9493], ["O", 0.3014, 0.7113, 0.5615], ["O", 0.6921, 0.9328, 0.6643], ["O", 0.1915, 0.8967, 0.5665], ["O", 0.9549, 0.1109, 0.4814], ["O", 0.1601, 0.4554, 0.7181], ["Al", 0.461, 0.0084, 0.5652], ["O", 0.3999, 0.3039, 0.7861], ["O", 0.5517, 0.5046, 0.6938], ["O", 0.4627, 0.2667, 0.8577], ["Al", 0.6909, 0.6495, 0.9253], ["O", 0.626, 0.9542, 0.8017], ["O", 0.1635, 0.6078, 0.6624], ["O", 0.5034, 0.9673, 0.6116], ["Si", 0.1353, 0.8932, 0.8518], ["O", 0.8822, 0.0126, 0.9683], ["O", 0.0613, 0.2731, 0.7029], ["O", 0.2015, 0.1114, 0.4868], ["O", 0.2164, 0.8669, 0.8882], ["O", 0.6958, 0.7472, 0.804], ["Si", 0.1047, 0.9943, 0.5678], ["O", 0.8416, 0.7322, 0.5028], ["O", 0.984, 0.1029, 0.761], ["O", 0.0639, 0.2282, 0.6295], ["Si", 0.9764, 0.8406, 0.6108], ["Si", 0.5404, 0.4414, 0.9287], ["O", 0.6262, 0.182, 0.8954], ["O", 0.2312, 0.811, 0.4981], ["Si", 0.4168, 0.6877, 0.5827], ["Si", 0.5726, 0.0695, 0.9122], ["O", 0.2185, 0.7905, 0.6946], ["O", 0.2579, 0.3875, 0.8969], ["O", 0.8665, 0.0718, 0.8668], ["Si", 0.4216, 0.4344, 0.7928], ["O", 0.4563, 0.4251, 0.4842], ["O", 0.2945, 0.2064, 0.9493], ["Si", 0.4364, 0.889, 0.6403], ["O", 0.6035, 0.0397, 0.5404], ["O", 0.0689, 0.328, 0.9508], ["Si", 0.5239, 0.7556, 0.7085], ["Si", 0.9394, 0.603, 0.8982], ["O", 0.8457, 0.2167, 0.6326], ["Si", 0.825, 0.4267, 0.7316], ["O", 0.6684, 0.3094, 0.83]]}, "definitions": "The barrier for holes is the channel's valence edge less the insulator's, and that for electrons is the insulator's conduction edge less the channel's. By our own rule, the glass's valence edge passes over one filled level for every 20 anions, which in oxides usually puts it 0.2 to 0.7 eV under the highest, and with nitrogen can put it further. Its conduction edge passes over up to as many empty levels that are spread over fewer than ten atoms.", "run_times": ["r²SCAN and HSE06 on the channel's crystal in our DFT code (8 atoms): 64 s on 16 vCPUs (AMD EPYC).", "melt, quench and vibrations of the glass with PET-MAD, 6 runs (118 atoms): 2,426 to 2,746 s each on 4 vCPUs (AMD EPYC).", "r²SCAN relaxation of the glass in our DFT code, 6 runs (118 atoms): 82 to 181 s each on 16 vCPUs (AMD EPYC, Intel Xeon).", "levels of the glass in our DFT code, once with HSE06 and twice with dielectric-dependent PBE0, 6 runs (118 atoms): 219 to 574 s each on 16 vCPUs (AMD EPYC, Intel Xeon).", "melt and quench of the insulator on the channel with PET-MAD, 10 runs (277 atoms): 656 to 2,499 s each on 16 vCPUs (AMD EPYC, Intel Xeon).", "r²SCAN relaxation of the stack in our DFT code, 10 runs (277 atoms): 519 to 1,023 s each on 16 vCPUs (Intel Xeon)."]}